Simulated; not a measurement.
{"formula": "Pr2Fe17", "space_group": "R-3m", "property": "relaxed structure and formation energy", "method": {"name": "r²SCAN", "program": "our DFT code", "known_error": "On magnetic metals in our tests, it missed measured formation enthalpies by 0.08 eV per atom and volumes by 2% on average. Its competing phases and elements may have used any of our builds. Put on one zero, their energies agreed within 0.13 meV per atom in nine of ten, but about one magnetic run in fifty ended in another state."}, "notes": ["A learned potential took the relaxation's first steps, and DFT finished it. No distortion of lower symmetry was looked for, except any that an order of spins or orbitals brings, so the crystal may be unstable against one.", "The hull is built from a list of measured and predicted phases of these elements, in the same method. Most of those were relaxed by a learned potential and then loosely by DFT, which in a few left the potential's cell as it was.", "The states at the Fermi level are averaged over about 0.1 eV.", "A label such as Fe1 counts that element's sites, in the structure's order.", "Pr is calculated as trivalent, with its 4f electrons held in the core, so their moment and levels are left out. Its PAW file is pslibrary's, regenerated with an added f projector that was set by agreement with VASP.", "Holding 4f in the core leaves false steps in formation energy from one lanthanide to the next. The energy above the hull mostly cancels these steps. r²SCAN puts the magnetic metals Cr, Fe and Co too low in energy beside many of their compounds, so one that has been made can seem unstable, most of all where that element is among its competing phases. In our tests, the formation energies of CoSb, Co₂P, Zr₂Co, HfCo₂, FeGe, FeSi and Cr₃Si lay about 0.1 to 0.2 eV per atom above measured ones, but those of Pt's alloys with Cr or Fe (CrPt₃, FePt, FePt₃ and Fe₃Pt) lay about as far below. A frozen 4f shell overstates the lanthanides' contraction.", "r²SCAN can give a metal moments that are too large, or that the real one lacks, and can choose the wrong order."], "caution": "Some of these results are doubtful; see the notes after them.", "values": {"formation_energy_eV_per_atom": 0.069, "energy_above_hull_meV_per_atom": 69, "band_gap_eV": 0.0, "states_at_fermi_level_per_eV_per_atom": 0.68, "unenhanced_sommerfeld_coefficient_mJ_per_K2_per_mol_of_atoms": 1.6, "density_g_per_cm3": 7.54, "volume_Å3_per_atom": 14.27, "magnetic_order_without_4f_moments": "ferromagnetic", "kind_of_order_is_decided_in_this_method": true, "net_moment_without_4f_moments_μB_per_formula_unit": 43.74, "dimensions_of_bonding": 3, "is_polar": false, "nearest_neighbours_Å": {"Fe–Fe": 2.4, "Pr–Fe": 3.08}, "neighbours": {"Pr": "19 Fe at 3.08 to 3.31 Å", "Fe1": "13 Fe at 2.40 to 2.75 Å and 1 Pr at 3.08 Å", "Fe2": "10 Fe (4 at 2.46, 4 at 2.48 and 2 at 2.65 Å) and 2 Pr at 3.31 Å [icosahedron]", "Fe3": "10 Fe at 2.46 to 2.75 Å and 2 Pr at 3.10 Å [distorted icosahedron]", "Fe4": "9 Fe at 2.48 to 2.71 Å and 3 Pr (1 at 3.16, 1 at 3.21 and 1 at 3.31 Å) [distorted icosahedron]"}, "lowest_mixture_of_other_formulas": [{"formula": "Fe", "share_of_atoms": 0.895}, {"formula": "Pr", "share_of_atoms": 0.105}], "energy_above_that_mixture_meV_per_atom": 69}, "measured": ["Measured at an unlisted temperature: a = 8.584 Å and c = 12.462 Å (Isnard et al., Physical Review B 45, 2920, 1992; COD 1540155). The relaxed volume is 2.3% larger. In the measured cell, the relaxed fractional coordinates put every atom within 0.03 Å of its measured place.", "The measured magnetic order is ferromagnetic, with Pr and Fe moments parallel (quoted by Álvarez et al., Materials Chemistry and Physics, 2011). The calculation holds the 4f electrons of Pr in the core, and so leaves out their moments.", "The measured Curie temperature is 286 K, from the magnetisation's temperature dependence (quoted by Álvarez et al., Materials Chemistry and Physics, 2011). The calculation holds the 4f electrons of Pr in the core, and so leaves out their moments.", "A real order can be non-collinear, or repeat over a longer distance than any of the few arrangements that are calculated.", "Measured: density 7.711 g/cm³ (Th2Zn17 type, X-ray density).", "Measured: density 7.71 g/cm³ (Th2Zn17 type, X-ray density).", "Measured: volume 13.95 Å³/atom (diffraction)."], "structure": {"cell": {"a": 8.63, "c": 12.61}, "sites": [["Pr", "6c", 0, 0, 0.3394], ["Fe", "6c", 0, 0, 0.0952], ["Fe", "9d", 0.5, 0, 0.5], ["Fe", "18f", 0.2867, 0, 0], ["Fe", "18h", 0.1647, 0.8353, 0.1758]], "relaxed_in": "r²SCAN", "before_relaxation": {"source": "a measured one from the Crystallography Open Database", "space_group": "R-3m", "cell": {"a": 8.584, "c": 12.462}, "sites": [["Pr", "6c", 0, 0, 0.3414], ["Fe", "6c", 0, 0, 0.096], ["Fe", "9d", 0.5, 0, 0.5], ["Fe", "18f", 0.287, 0, 0], ["Fe", "18h", 0.1642, 0.8358, 0.1777]]}}, "notes_on_the_results": {"notes": ["The formation energy is relative to double hcp Pr and ferromagnetic bcc Fe.", "Another structure of this formula, one built by analogy with a form of Ce₂Fe₁₇, in space group P6_3/mmc, lies 1 meV per atom below the crystal, which counts as a tie, and has nearly the same volume.", "The relaxed crystal is itself among the listed phases, one from the Materials Project, and the Materials Project or the COD lists a sample in its space group."]}, "run_times": {"relaxation_and_ground_state": ["The learned potential PET-OMat, first guess at the structure, which DFT may not use (19 atoms): 7 s on 4 vCPUs (AMD EPYC).", "Our DFT code, r²SCAN single point, 2 runs (19 atoms, spin-polarised): 65 s (50 k-points) and 85 s (112 k-points, light settings) on 4 vCPUs (AMD EPYC).", "Our DFT code, r²SCAN relaxation, 3 runs (19 atoms, 175 k-points, spin-polarised): from 23 s (6 steps) to 44 s (7 steps) on 16 vCPUs (AMD EPYC), summing to 1.7 min.", "Our DFT code, r²SCAN single point, 9 runs (19 atoms, 112 k-points, light settings): from 16 s to 99 s (spin-polarised) on 4 vCPUs (AMD EPYC), summing to 6.1 min.", "Our DFT code, r²SCAN single point, 8 runs (spin-polarised): from 12 s (19 atoms, 128 k-points, light settings) to 64 s (38 atoms, 4×4×4 k-mesh, light settings) on 16 vCPUs (AMD EPYC), summing to 3.9 min.", "Our DFT code, r²SCAN single point with band energies (19 atoms, 400 k-points, bands at 98 k-points, spin-polarised): 48 s on 16 vCPUs (AMD EPYC).", "Together these used 2.3 vCPU-hours."]}}